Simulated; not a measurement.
{"formula": "TiH2", "space_group": "Fm-3m", "property": "relaxed structure and ground state", "method": {"name": "RPBE", "program": "dft", "in_general": "The crystal is relaxed with density functional theory in a plane-wave PAW code, using RPBE, a GGA functional, with spin. DFT starts from a learned potential's guess (PET-MAD or PET-OMat) where that lies near the starting structure, and from the starting structure too where the guess goes far. A few collinear magnetic orders are tried wherever a moment survives, and the relaxation keeps the starting symmetry unless such an order lowers it. All this is at 0 K, for perfectly ordered crystals, without zero-point energy, spin–orbit coupling, a Hubbard U or long-range dispersion forces."}, "caution": "Some of these results are doubtful; see the notes after them.", "structure": {"cell": {"a": 4.454}, "sites": [["Ti", "4a", 0, 0, 0], ["H", "8c", 0.25, 0.25, 0.25]], "relaxed_in": "RPBE", "starting_structure": "a calculated one from the Materials Project", "before_relaxation": {"space_group": "Fm-3m", "cell": {"a": 4.409}, "sites": [["Ti", "4a", 0, 0, 0], ["H", "8c", 0.25, 0.25, 0.25]]}}, "values": {"volume_Å3_per_atom": 7.36, "density_g_per_cm3": 3.75, "formation_energy_eV_per_atom": -0.393, "band_gap_eV": 0.0, "magnetic_order": "ferromagnetic", "net_spin_moment_μB_per_formula_unit": 0.11, "largest_atomic_spin_moment_μB": 0.07}, "measured": ["Measured at an unlisted temperature, in space group I4/mmm: a = 3.193 Å and c = 4.267 Å (Yakel, Acta Crystallographica 11, 46, 1958; COD 2310984). That crystal had deuterium in place of hydrogen. The relaxed volume is 1.6% larger. The relaxed crystal is more symmetric than the measured one: its cell's shape differs by strains of up to 3.8%."], "notes_on_the_results": {"notes": ["Relaxed TiH₂: space group Fm-3m, 3 atoms in the primitive cell, 7.36 Å³ per atom, 3.75 g/cm³", "Neighbours: Ti has 8 H at 1.93 Å and 12 Ti at 3.15 Å [TiH₈ cube]. H has 4 Ti at 1.93 Å.", "Formation energy: −0.393 eV per atom, from hcp Ti (space group P6_3/mmc) and H₂ molecules.", "Magnetism: undecided, since the lowest states are too close to rank with confidence. The results here are for one of them, which is ferromagnetic, with a net moment of 0.11 μB per formula unit (μ₀M = 0.058 T). The moments within atomic spheres, whose radii are about 0.4 of each atom's shortest bond and so grow with it, are Ti 0.07 μB. DFT often gives a metal weak moments that the real one lacks, so these may not be real.", "This is the lowest state found from five collinear starts. On the structure relaxed from parallel spins, rougher runs with fewer k-points give the states these energies in meV per Ti: parallel, −2.7; no moments, 0. With each relaxed and with the full k-points, the best other state lies 0.4 meV per Ti higher.", "Band gap (RPBE): none, so it is a metal. The density of states at the Fermi level, averaged over about 0.1 eV, is 0.68 per eV per atom. Its spin polarisation is 2%, in favour of the majority spin."]}, "run_times": {"this_calculation": ["The learned potential PET-MAD, first guess at the structure, which DFT may not use (3 atoms): 11 s on 4 vCPUs (AMD EPYC).", "RPBE single point, 8 runs: from 2 s (3 atoms, 432 k-points, spin-polarised) to 3 s (6 atoms, 864 k-points, spin-polarised, light settings) on 4 vCPUs (AMD EPYC), summing to 17 s.", "RPBE relaxation, 3 runs (3 atoms): from 3 s (12×12×12 k-mesh, 7 steps) to 6 s (21×21×21 k-mesh, spin-polarised, 5 steps) on 4 vCPUs (AMD EPYC), summing to 13 s.", "RPBE single point with band energies (3 atoms, 21×21×21 k-mesh, bands at 298 k-points, spin-polarised): 5 s on 4 vCPUs (AMD EPYC).", "Together these used 3.1 vCPU-minutes."]}}